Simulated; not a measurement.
{"formula": "Ba2AgAl4Ge3", "space_group": "P-4m2", "property": "Bader charges", "method": {"name": "r²SCAN, with Bader's analysis of the density", "program": "our DFT code", "known_error": "In our tests on over 100 crystals, our DFT code's and VASP's mean charges of an element differed by 0.01 e in the median, and by about 0.3 e at most, in perchlorates, where our DFT code's match a calculation with all the electrons."}, "notes": ["Sites are numbered by element in the order of the structure's list, and are given only where an element's atoms differ by 0.05 e or more.", "A Bader charge is not an oxidation state: in a salt it's usually smaller, and in an alloy it also counts how the atoms share the space.", "Our own script averages the atoms' charges, and gives any maximum of the density on a bond between two like atoms of a non-metal or metalloid to those atoms.", "Electrons between the atoms, as in an electride, count as an atom's unless the density has a maximum there."], "values": {"mean_charges_e": {"Ba": 1.2, "Ag": -1.29, "Al": 1.11, "Ge": -1.85}, "charges_of_unlike_sites_e": {"Al1": 1.13, "Al2": 1.15, "Al3": 1.08, "Ge1": -1.45, "Ge2": -2.04}, "mean_basin_volumes_Å3": {"Ba": 26.2, "Ag": 27.2, "Al": 13.5, "Ge": 31.8}}, "structure": {"cell": {"a": 4.65, "c": 10.602}, "sites": [["Ba", "2g", 0, 0.5, 0.2464], ["Ag", "1a", 0, 0, 0], ["Al", "1c", 0.5, 0.5, 0.5], ["Al", "1d", 0, 0, 0.5], ["Al", "2g", 0, 0.5, 0.8785], ["Ge", "1b", 0.5, 0.5, 0], ["Ge", "2g", 0, 0.5, 0.6233]], "relaxed_in": "r²SCAN", "starting_structure": "a calculated one from the Alexandria database"}, "ground_state": {"method": "r²SCAN", "program": "our DFT code", "energy_above_hull_meV_per_atom": 108, "magnetic_order": "none"}, "run_times": {"this_property": ["Our DFT code, r²SCAN single point with Bader charges (10 atoms, 384 k-points): 36 s on 4 vCPUs (AMD EPYC)."]}}